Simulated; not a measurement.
{"material": "PtGe₂ on AlGaN₂(000-1)", "family": "contacts to nitride semiconductors", "design": {"semiconductor": "AlGaN2", "face": "(000-1)", "contact": "PtGe2"}, "name": "PtGe₂ on AlGaN₂(000-1)", "semiconductor": "AlGaN2", "semiconductor_face": "(000-1)", "contact": "PtGe2", "contact_structure": "CaCl₂ type", "contact_space_group": "Pnnm", "spin": "none, so any magnetic order is left out", "terminating_element": null, "segregated_element": null, "method": "Periodic cells of alternating semiconductor and contact, each with two interfaces and its own orientation of the contact, which takes the strain. The learned potential PET-MAD chose each cell's endings and arrangement. Our DFT code then relaxed all but the semiconductor's middle in r²SCAN (PAW, 480 eV). A barrier joins r²SCAN's Fermi level to the bulk's HSE06 band edges through the electrostatic potential in that middle, with spin–orbit coupling in the valence edge. It is the named face's, and the interface energy is the mean of that face's and the opposite one's. The interface energy is against the bulk semiconductor and the strained contact, whose strain energy is the learned potential's, at the chemical potentials given, which are in the middle of any range that is left free, and against the pure element for any added atoms. That with no reservoir has each cell at the potentials that favour it least, of those that the two crystals allow with the difference between the two mixed elements held as given. A relaxation has settled once its forces are under 0.12 eV/Å and the next step promises under 0.03 eV, or once they are under 0.35 eV/Å and two steps have gained under 0.03 eV.", "check_against_measurements": {"summary": "This method failed its comparison with measurements on such contacts. Against published electron barriers of 13 contacts on GaN and AlN, it was 1.16 eV off (root mean square), though studies of n-type and p-type layers differ by more than that among themselves. Within one study, the difference between two contacts was 1.00 eV off, which is worse than the 0.42 eV of predicting none. AlGaN₂, BN, most compounds and interface energies are unchecked. That comparison came before the search was made to favour stoichiometric faces, and a rerun of most of its cases was still worse than predicting none. The calculated gaps of GaN and AlN are 3.15 and 5.61 eV, against a measured 3.43 (Liu et al., MRS Proceedings) and 6.02 (Physical Review B 82, 075208, 2010). So these values are this method's, and aren't known to be a real contact's.", "properties": {}}, "notes": ["across this face the ordered alloy is a stack of pure planes, and each face is tried with only three of its four endings, so which parent compound's layer the contact meets, and a surplus of up to a plane, needn't be a preference", "on this polar face the barrier is rough, as the potential's slope in the semiconductor's middle is followed in a straight line to the face", "every interface is clean and at 0 K; the search lets the outer 3 to 4 Å of each crystal mix, which for a reactive metal can take up most or all of the contact, as that may be only 11 Å thick", "the search is short and can miss the lowest arrangement, and the barriers have no image lowering or band bending", "the k-mesh is shifted to leave out the zone's centre, so states at a band's very edge aren't sampled; a negative barrier means that the Fermi level lies in the band, and its size is rough", "VASP supplied the band edges' small steps from the k-mesh to the true extrema, and the spin–orbit shift", "the two mixed elements' chemical potentials differ as the energies of formation of AlN and GaN do, or as nearly as the contact allows", "in choosing the cells, any more or less N than a stoichiometric face has was priced at whichever end of the semiconductor's range of chemical potentials favours it least", "AlGaN₂ is an ordered crystal, which stands for the alloy with equal parts", "the search could add or remove outer atoms, so the element that meets the contact needn't be the one that usually ends this face"], "electron_barrier_eV": 2.6, "hole_barrier_eV": 1.58, "hse06_band_gap_eV": 4.18, "interface_energy_J_per_m2": 1.64, "interface_energy_with_no_reservoir_J_per_m2": 1.8, "values_are": "means over the cells", "cells_without_a_result": 0, "barrier_standard_error_eV": 0.19, "barrier_standard_error_is": "from the 0.27 eV by which such a contact's cells usually scatter", "chemical_potentials_against_the_elements_eV": {"Al": -2.6, "Ga": -0.65, "N": -0.65, "Pt": -0.49, "Ge": -0.24}, "cells": [{"contact_face": "(010)", "contact_strains_percent": [6.0, -5.4], "area_angstrom2": 34.3, "formula": "Al19Ga16Ge21N36Pt10", "electron_barrier_eV": 2.63, "hole_barrier_eV": 1.55, "interface_energy_J_per_m2": 1.5, "rough_electron_barrier_at_the_opposite_face_eV": 1.59, "k_mesh": [6, 6, 1], "largest_force_eV_per_angstrom": 0.095, "relaxation_settled": true, "thickest_mixed_layer_angstrom": 0.0, "contact_atoms": 31, "contact_atoms_over_3.6_angstrom_from_the_semiconductors": 23, "structure_from_the_learned_potential": {"lattice_angstrom": [[6.291, 0.0, 0.0], [3.145, 5.448, 0.0], [-3.154, -1.132, 38.806]], "species": ["Ge", "Ge", "Pt", "Pt", "Ge", "Ge", "Ge", "Al", "Al", "Al", "N", "N", "N", "N", "Ga", "Ga", "Ga", "Ga", "N", "N", "N", "N", "Al", "Al", "Al", "Al", "N", "N", "N", "N", "Ga", "Ga", "Ga", "Ga", "N", "N", "N", "N", "Al", "Al", "Al", "Al", "N", "N", "N", "N", "Ga", "Ga", "Ga", "Ga", "N", "N", "N", "N", "Al", "Al", "Al", "Al", "N", "N", "N", "N", "Ga", "Ga", "Ga", "Ga", "N", "N", "N", "N", "Al", "Al", "Al", "Al", "N", "N", "N", "N", "Ge", "Ge", "Pt", "Pt", "Ge", "Ge", "Ge", "Ge", "Pt", "Pt", "Ge", "Ge", "Ge", "Ge", "Pt", "Pt", "Ge", "Ge", "Ge", "Ge", "Pt", "Pt", "Ge", "Ge"], "cartesian_positions_angstrom": [[1.563, 1.47, -14.275], [4.723, 1.468, -14.275], [6.29, 5.224, -13.344], [3.147, 5.141, -13.313], [7.8, 3.349, -12.74], [4.781, 3.347, -12.741], [3.148, 5.434, -10.762], [6.293, 5.393, -10.656], [4.732, 2.747, -10.359], [7.858, 2.748, -10.36], [4.716, 0.883, -9.971], [1.577, 0.882, -9.971], [3.148, 3.674, -9.85], [6.294, 3.652, -9.828], [4.721, 0.887, -7.955], [1.571, 0.887, -7.955], [6.292, 3.644, -7.883], [3.147, 3.654, -7.885], [1.577, 2.707, -7.292], [4.715, 2.707, -7.292], [3.146, 0.014, -7.279], [6.291, 0.016, -7.274], [0.001, 0.006, -5.368], [7.866, 2.716, -5.379], [6.292, 5.453, -5.372], [4.718, 2.716, -5.379], [4.718, 0.906, -4.813], [6.291, 3.63, -4.827], [1.574, 0.906, -4.813], [3.146, 3.631, -4.825], [4.718, 0.908, -2.846], [6.291, 3.632, -2.846], [1.573, 0.908, -2.846], [3.145, 3.632, -2.846], [0.0, 0.0, -2.178], [7.864, 2.724, -2.178], [6.291, 5.448, -2.178], [4.718, 2.724, -2.178], [0.0, 0.0, -0.286], [7.864, 2.724, -0.286], [6.291, 5.448, -0.286], [4.718, 2.724, -0.286], [4.718, 0.908, 0.286], [6.291, 3.632, 0.286], [1.573, 0.908, 0.286], [3.145, 3.632, 0.286], [4.718, 0.908, 2.252], [6.291, 3.632, 2.252], [1.573, 0.908, 2.252], [3.145, 3.632, 2.252], [0.0, 0.0, 2.919], [7.864, 2.724, 2.919], [6.291, 5.448, 2.919], [4.718, 2.724, 2.919], [0.001, -0.0, 4.813], [7.865, 2.725, 4.807], [6.292, 5.448, 4.813], [4.719, 2.725, 4.807], [4.718, 0.911, 5.386], [6.291, 3.628, 5.391], [1.573, 0.911, 5.385], [3.146, 3.628, 5.391], [4.718, 0.923, 7.341], [1.573, 0.923, 7.341], [6.291, 3.62, 7.351], [3.146, 3.62, 7.351], [3.145, 5.447, 7.982], [6.29, 5.447, 7.982], [7.863, 2.728, 8.049], [4.718, 2.728, 8.049], [6.292, 5.406, 9.847], [3.146, 5.406, 9.847], [7.865, 2.764, 9.974], [4.72, 2.764, 9.974], [4.718, 0.895, 10.417], [1.573, 0.894, 10.416], [6.292, 3.648, 10.519], [3.146, 3.648, 10.519], [4.718, 0.53, 12.272], [1.574, 0.529, 12.272], [6.29, 4.149, 12.794], [3.144, 4.15, 12.792], [4.718, 2.43, 13.742], [1.573, 2.429, 13.742], [6.29, 5.001, 15.127], [3.144, 5.004, 15.124], [4.716, 1.359, 15.958], [1.572, 1.358, 15.958], [6.291, 3.14, 16.8], [3.145, 3.143, 16.792], [4.708, 0.422, 18.275], [1.573, 0.422, 18.275], [6.286, 4.076, 19.115], [3.14, 4.087, 19.1], [1.574, 2.287, 19.94], [4.708, 2.288, 19.94], [6.284, 5.0, 21.437], [3.138, 5.035, 21.407], [4.701, 1.352, 22.254], [1.575, 1.351, 22.254], [6.285, 3.139, 23.134], [3.139, 3.162, 23.083]]}, "structure_relaxed_in_r2scan": {"lattice_angstrom": [[6.291, 0.0, 0.0], [3.145, 5.448, 0.0], [-3.154, -1.11, 38.889]], "species": ["Ge", "Ge", "Pt", "Pt", "Ge", "Ge", "Ge", "Al", "Al", "Al", "N", "N", "N", "N", "Ga", "Ga", "Ga", "Ga", "N", "N", "N", "N", "Al", "Al", "Al", "Al", "N", "N", "N", "N", "Ga", "Ga", "Ga", "Ga", "N", "N", "N", "N", "Al", "Al", "Al", "Al", "N", "N", "N", "N", "Ga", "Ga", "Ga", "Ga", "N", "N", "N", "N", "Al", "Al", "Al", "Al", "N", "N", "N", "N", "Ga", "Ga", "Ga", "Ga", "N", "N", "N", "N", "Al", "Al", "Al", "Al", "N", "N", "N", "N", "Ge", "Ge", "Pt", "Pt", "Ge", "Ge", "Ge", "Ge", "Pt", "Pt", "Ge", "Ge", "Ge", "Ge", "Pt", "Pt", "Ge", "Ge", "Ge", "Ge", "Pt", "Pt", "Ge", "Ge"], "cartesian_positions_angstrom": [[1.517, 1.472, -14.308], [4.766, 1.435, -14.318], [6.27, 5.272, -13.36], [3.162, 5.061, -13.353], [7.764, 3.353, -12.77], [4.814, 3.31, -12.778], [3.149, 5.447, -10.794], [6.292, 5.401, -10.652], [4.732, 2.749, -10.399], [7.849, 2.754, -10.401], [4.715, 0.888, -9.959], [1.58, 0.892, -9.96], [3.147, 3.665, -9.857], [6.289, 3.653, -9.826], [4.72, 0.89, -7.965], [1.572, 0.892, -7.965], [6.29, 3.646, -7.898], [3.146, 3.654, -7.908], [1.577, 2.711, -7.281], [4.714, 2.71, -7.281], [3.146, 0.016, -7.268], [6.292, 0.016, -7.272], [0.0, 0.006, -5.376], [7.865, 2.718, -5.383], [6.291, 5.454, -5.375], [4.717, 2.718, -5.383], [4.719, 0.908, -4.804], [6.291, 3.632, -4.816], [1.573, 0.908, -4.804], [3.146, 3.634, -4.814], [4.718, 0.908, -2.846], [6.291, 3.632, -2.846], [1.573, 0.908, -2.846], [3.145, 3.632, -2.846], [0.0, 0.0, -2.178], [7.864, 2.724, -2.178], [6.291, 5.448, -2.178], [4.718, 2.724, -2.178], [0.0, 0.0, -0.286], [7.864, 2.724, -0.286], [6.291, 5.448, -0.286], [4.718, 2.724, -0.286], [4.718, 0.908, 0.286], [6.291, 3.632, 0.286], [1.573, 0.908, 0.286], [3.145, 3.632, 0.286], [4.718, 0.908, 2.252], [6.291, 3.632, 2.252], [1.573, 0.908, 2.252], [3.145, 3.632, 2.252], [0.0, 0.0, 2.919], [7.864, 2.724, 2.919], [6.291, 5.448, 2.919], [4.718, 2.724, 2.919], [-0.0, -0.004, 4.82], [7.863, 2.722, 4.815], [6.29, 5.444, 4.82], [4.718, 2.722, 4.815], [4.718, 0.908, 5.379], [6.29, 3.625, 5.384], [1.572, 0.908, 5.379], [3.145, 3.625, 5.384], [4.717, 0.914, 7.345], [1.572, 0.915, 7.345], [6.29, 3.612, 7.356], [3.145, 3.612, 7.356], [3.145, 5.44, 7.971], [6.29, 5.44, 7.971], [7.863, 2.719, 8.034], [4.717, 2.718, 8.034], [6.29, 5.392, 9.846], [3.144, 5.393, 9.846], [7.862, 2.752, 9.968], [4.717, 2.752, 9.968], [4.716, 0.882, 10.402], [1.572, 0.883, 10.403], [6.289, 3.635, 10.491], [3.144, 3.635, 10.492], [4.716, 0.55, 12.269], [1.572, 0.553, 12.269], [6.288, 4.174, 12.805], [3.147, 4.177, 12.8], [4.718, 2.444, 13.739], [1.577, 2.448, 13.742], [6.294, 5.031, 15.14], [3.148, 5.034, 15.134], [4.718, 1.381, 15.978], [1.576, 1.38, 15.978], [6.293, 3.164, 16.822], [3.144, 3.174, 16.803], [4.698, 0.444, 18.299], [1.59, 0.433, 18.297], [6.298, 4.065, 19.151], [3.139, 4.126, 19.124], [1.599, 2.29, 19.967], [4.699, 2.307, 19.971], [6.3, 4.976, 21.483], [3.125, 5.109, 21.434], [4.662, 1.386, 22.294], [1.614, 1.338, 22.284], [6.297, 3.103, 23.179], [3.114, 3.219, 23.078]]}}, {"contact_face": "(001)", "contact_strains_percent": [1.1, -5.4], "area_angstrom2": 34.3, "formula": "Al20Ga16Ge16N36Pt9", "electron_barrier_eV": 2.57, "hole_barrier_eV": 1.61, "interface_energy_J_per_m2": 1.78, "rough_electron_barrier_at_the_opposite_face_eV": 1.32, "k_mesh": [6, 4, 1], "largest_force_eV_per_angstrom": 0.026, "relaxation_settled": true, "thickest_mixed_layer_angstrom": 0.0, "contact_atoms": 25, "contact_atoms_over_3.6_angstrom_from_the_semiconductors": 16, "structure_from_the_learned_potential": {"lattice_angstrom": [[4.718, 2.724, 0.0], [-3.145, 5.448, 0.0], [2.637, -1.393, 36.59]], "species": ["Pt", "Ge", "Ge", "Ge", "Ge", "Pt", "Pt", "Al", "Al", "Al", "N", "N", "N", "N", "Al", "Ga", "Ga", "Ga", "Ga", "N", "N", "N", "N", "Al", "Al", "Al", "Al", "N", "N", "N", "N", "Ga", "Ga", "Ga", "Ga", "N", "N", "N", "N", "Al", "Al", "Al", "Al", "N", "N", "N", "N", "Ga", "Ga", "Ga", "Ga", "N", "N", "N", "N", "Al", "Al", "Al", "Al", "N", "N", "N", "N", "Ga", "Ga", "Ga", "Ga", "N", "N", "N", "N", "Al", "Al", "Al", "Al", "N", "N", "N", "N", "Ge", "Ge", "Pt", "Pt", "Ge", "Ge", "Ge", "Ge", "Pt", "Ge", "Pt", "Ge", "Ge", "Ge", "Pt", "Ge", "Pt", "Ge"], "cartesian_positions_angstrom": [[1.306, 0.915, -14.975], [-0.67, 2.584, -14.899], [0.22, 4.932, -14.724], [1.73, 7.541, -13.248], [2.384, 2.581, -13.294], [2.189, 5.065, -13.182], [0.161, 1.814, -12.511], [3.18, 5.38, -10.664], [1.502, 2.678, -10.5], [0.004, 0.085, -10.499], [1.616, 6.388, -9.997], [3.089, 3.594, -9.928], [-0.024, 3.636, -9.897], [1.595, 0.892, -9.844], [0.034, 5.453, -10.174], [3.124, 3.625, -7.953], [1.613, 6.375, -7.944], [-0.008, 3.608, -7.904], [1.566, 0.914, -7.865], [0.025, 5.45, -7.314], [4.703, 2.726, -7.284], [3.142, 5.435, -7.283], [1.568, 2.727, -7.265], [-1.574, 2.72, -5.372], [0.01, 5.448, -5.383], [-0.005, -0.002, -5.372], [1.575, 2.727, -5.363], [1.574, 6.355, -4.82], [-1.569, 6.351, -4.829], [3.146, 3.631, -4.814], [-0.003, 3.634, -4.823], [1.573, 6.356, -2.846], [-1.573, 6.356, -2.846], [3.145, 3.632, -2.846], [0.0, 3.632, -2.846], [-1.573, 2.724, -2.178], [0.0, 5.448, -2.178], [0.0, 0.0, -2.178], [1.573, 2.724, -2.178], [-1.573, 2.724, -0.286], [0.0, 5.448, -0.286], [0.0, 0.0, -0.286], [1.573, 2.724, -0.286], [1.573, 6.356, 0.286], [-1.573, 6.356, 0.286], [3.145, 3.632, 0.286], [0.0, 3.632, 0.286], [1.573, 6.356, 2.252], [-1.573, 6.356, 2.252], [3.145, 3.632, 2.252], [0.0, 3.632, 2.252], [-1.573, 2.724, 2.919], [0.0, 5.448, 2.919], [0.0, 0.0, 2.919], [1.573, 2.724, 2.919], [-1.571, 2.723, 4.812], [0.003, 5.45, 4.817], [-0.001, -0.001, 4.812], [1.573, 2.726, 4.815], [1.579, 6.357, 5.393], [-1.578, 6.356, 5.38], [3.147, 3.632, 5.395], [-0.002, 3.631, 5.384], [1.56, 0.91, 7.337], [3.157, 3.636, 7.364], [-0.01, 3.632, 7.346], [1.584, 6.352, 7.364], [-0.012, 5.457, 7.967], [1.572, 2.727, 7.99], [-1.562, 2.721, 8.052], [-3.141, 5.442, 8.045], [1.526, 2.758, 9.864], [0.004, 5.448, 9.846], [1.572, 8.119, 9.956], [-1.56, 2.761, 9.988], [0.017, 3.679, 10.454], [1.55, 6.31, 10.47], [1.553, 0.931, 10.448], [3.152, 3.616, 10.484], [-1.224, 6.517, 12.319], [2.825, 3.442, 12.357], [0.801, 4.983, 12.358], [0.023, 0.894, 13.925], [1.925, 6.561, 13.839], [-0.317, 3.398, 13.84], [-1.144, 6.518, 15.496], [2.755, 3.439, 15.508], [0.806, 4.978, 15.472], [1.944, 6.598, 17.014], [0.017, 0.897, 17.003], [-0.339, 3.365, 17.018], [-1.148, 6.523, 18.562], [2.765, 3.446, 18.608], [0.806, 4.985, 18.608], [1.944, 6.624, 20.136], [0.017, 0.906, 20.139], [-0.354, 3.352, 20.134]]}, "structure_relaxed_in_r2scan": {"lattice_angstrom": [[4.718, 2.724, 0.0], [-3.145, 5.448, 0.0], [2.631, -1.375, 36.461]], "species": ["Pt", "Ge", "Ge", "Ge", "Ge", "Pt", "Pt", "Al", "Al", "Al", "N", "N", "N", "N", "Al", "Ga", "Ga", "Ga", "Ga", "N", "N", "N", "N", "Al", "Al", "Al", "Al", "N", "N", "N", "N", "Ga", "Ga", "Ga", "Ga", "N", "N", "N", "N", "Al", "Al", "Al", "Al", "N", "N", "N", "N", "Ga", "Ga", "Ga", "Ga", "N", "N", "N", "N", "Al", "Al", "Al", "Al", "N", "N", "N", "N", "Ga", "Ga", "Ga", "Ga", "N", "N", "N", "N", "Al", "Al", "Al", "Al", "N", "N", "N", "N", "Ge", "Ge", "Pt", "Pt", "Ge", "Ge", "Ge", "Ge", "Pt", "Ge", "Pt", "Ge", "Ge", "Ge", "Pt", "Ge", "Pt", "Ge"], "cartesian_positions_angstrom": [[1.285, 0.902, -14.961], [-0.684, 2.585, -14.871], [0.215, 4.923, -14.676], [1.74, 7.532, -13.221], [2.393, 2.606, -13.309], [2.183, 5.086, -13.153], [0.158, 1.831, -12.529], [3.18, 5.379, -10.69], [1.489, 2.678, -10.52], [0.003, 0.088, -10.524], [1.614, 6.388, -9.977], [3.079, 3.591, -9.926], [-0.029, 3.65, -9.891], [1.6, 0.889, -9.842], [0.035, 5.458, -10.226], [3.123, 3.625, -7.971], [1.608, 6.374, -7.963], [-0.01, 3.617, -7.922], [1.57, 0.913, -7.886], [0.024, 5.452, -7.292], [4.704, 2.727, -7.282], [3.141, 5.437, -7.28], [1.565, 2.728, -7.263], [-1.576, 2.721, -5.38], [0.008, 5.449, -5.384], [-0.006, -0.002, -5.38], [1.572, 2.727, -5.371], [1.573, 6.356, -4.812], [-1.572, 6.352, -4.818], [3.144, 3.632, -4.808], [-0.004, 3.633, -4.814], [1.573, 6.356, -2.846], [-1.573, 6.356, -2.846], [3.145, 3.632, -2.846], [0.0, 3.632, -2.846], [-1.573, 2.724, -2.178], [0.0, 5.448, -2.178], [0.0, 0.0, -2.178], [1.573, 2.724, -2.178], [-1.573, 2.724, -0.286], [0.0, 5.448, -0.286], [0.0, 0.0, -0.286], [1.573, 2.724, -0.286], [1.573, 6.356, 0.286], [-1.573, 6.356, 0.286], [3.145, 3.632, 0.286], [0.0, 3.632, 0.286], [1.573, 6.356, 2.252], [-1.573, 6.356, 2.252], [3.145, 3.632, 2.252], [0.0, 3.632, 2.252], [-1.573, 2.724, 2.919], [0.0, 5.448, 2.919], [0.0, 0.0, 2.919], [1.573, 2.724, 2.919], [-1.572, 2.723, 4.816], [-0.0, 5.45, 4.822], [-0.002, -0.001, 4.816], [1.572, 2.727, 4.819], [1.578, 6.356, 5.388], [-1.58, 6.359, 5.377], [3.148, 3.632, 5.394], [-0.004, 3.632, 5.379], [1.556, 0.915, 7.338], [3.159, 3.636, 7.369], [-0.011, 3.635, 7.344], [1.589, 6.352, 7.361], [-0.013, 5.462, 7.955], [1.57, 2.733, 7.985], [-1.559, 2.721, 8.047], [-3.14, 5.436, 8.037], [1.528, 2.766, 9.866], [-0.006, 5.459, 9.832], [1.574, 8.112, 9.954], [-1.554, 2.759, 9.989], [0.02, 3.702, 10.456], [1.547, 6.294, 10.472], [1.546, 0.939, 10.428], [3.163, 3.613, 10.463], [-1.222, 6.509, 12.315], [2.828, 3.436, 12.353], [0.801, 4.965, 12.356], [0.028, 0.87, 13.926], [1.949, 6.578, 13.808], [-0.326, 3.335, 13.801], [-1.129, 6.494, 15.467], [2.748, 3.411, 15.478], [0.811, 4.954, 15.37], [1.953, 6.579, 16.931], [0.02, 0.875, 16.958], [-0.348, 3.342, 16.937], [-1.143, 6.522, 18.506], [2.748, 3.438, 18.553], [0.802, 4.979, 18.545], [1.942, 6.636, 20.074], [0.001, 0.909, 20.035], [-0.384, 3.346, 20.048]]}}], "notes_on_the_results": {"notes": ["the search could add or remove atoms at the chemical potentials given, as if from a reservoir, and the interface energy includes what that gained; had the two crystals been their only source, with pure elements left over or the alloy's proportions shifted, the same cells would give 1.80 J/m², or less if those elements reacted in turn"]}, "run_times": ["structure search with the learned potential PET-MAD, 2 runs (97 to 102 atoms): 424 to 473 s each on 16 vCPUs (AMD EPYC).", "r²SCAN relaxation in our DFT code, 2 runs (97 to 102 atoms): 167 to 392 s each on 16 vCPUs (Intel Xeon).", "r²SCAN single point in our DFT code (102 atoms): 669 s on 16 vCPUs (Intel Xeon).", "r²SCAN single point in our DFT code (97 atoms): 179 s on 16 vCPUs (Intel Xeon)."]}